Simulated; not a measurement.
{"formula": "SrAg", "space_group": "Pnma", "property": "surface energy and work function", "of": {"face": "(0 0 1)", "termination": "half a plane of SrAg, with SrAg at 1.58 Å beneath it as cut"}, "method": {"name": "r²SCAN on a slab", "program": "dft", "known_error": "In our r²SCAN tests, work functions were 0.2 eV too low on average and up to 0.7 (37 faces of 16 crystals), and five elements' mean surface energies within 21% of measurement; compounds' are untested."}, "notes": ["The surface stress is rough: in our test on one face of a metal, it went from 0.8 to 1.9 N/m with the mesh and the thickness.", "The cut leaves half of one plane on each side, and a face that ends in a whole plane can have very different values.", "The cut breaks 15.1 Sr–Ag (3.33 to 3.48 Å), 15.1 Sr–Sr (4.09 to 4.19 Å) and 5.0 Ag–Ag (2.89 Å) bonds per nm², for the two new faces together.", "The slab is bare and stoichiometric. A learned potential (PET-OMat) chose its cut and starting positions, from which r²SCAN relaxed it. A reconstruction may have been missed, and no other thickness was tried."], "structure": {"cell": {"a": 16.676, "b": 4.767, "c": 6.362}, "sites": [["Sr", "4c", 0.0348, 0.25, 0.245], ["Sr", "4c", 0.285, 0.25, 0.0079], ["Ag", "4c", 0.1082, 0.25, 0.7569], ["Ag", "4c", 0.3577, 0.25, 0.4967]], "relaxed_in": "r²SCAN", "starting_structure": "a measured one from the Crystallography Open Database", "slab": {"atoms": 32, "thickness_A": 12.7, "surface_cell": {"a": 4.77, "b": 16.68, "gamma": 90.0}}}, "values": {"surface_energy_J_per_m2": 0.58, "work_function_eV": 2.6, "tensile_surface_stress_averaged_over_directions_N_per_m": 0.3, "outer_atoms_move_out_from_slab_middle_A": {"Sr": -0.07, "Ag": -0.31}}, "ground_state": {"method": "r²SCAN", "program": "dft", "energy_above_hull_meV_per_atom": 0, "magnetic_order": "none"}, "notes_on_the_results": {"notes": ["Another cut of this face gives 0.52 J/m²."]}, "run_times": {"this_property": ["The learned potential PET-OMat, first guess at the structure, which DFT may not use (16 atoms): 8 s on 4 vCPUs (Intel Xeon).", "The learned potential PET-OMat, screening and relaxations of candidate slabs, 3 runs (at most 112 atoms): from 37 s (1 face) to 3.1 min (15 faces) on 16 vCPUs, summing to 4.4 min.", "r²SCAN relaxation in a fixed cell (32 atoms, 24 k-points, cell with vacuum, 4 steps): 4 s on one H100 GPU.", "r²SCAN single point, 3 runs: from 94 s (16 atoms, 528 k-points) to 4.6 min (32 atoms, 48 k-points, cell with vacuum) on 4 vCPUs, summing to 9.2 min.", "r²SCAN relaxation in a fixed cell, 3 runs (cell with vacuum, 4 steps): from 22 s (16 atoms, 48 k-points) to 62 s (32 atoms, 24 k-points) on 16 vCPUs (AMD EPYC), summing to 2.3 min.", "r²SCAN single point, 4 runs: from 17 s (16 atoms, 108 k-points, cell with vacuum) to 1.7 min (32 atoms, 48 k-points, cell with vacuum) on 16 vCPUs (AMD EPYC), summing to 3.2 min.", "Together these used 3.3 vCPU-hours and 4 s of an H100.", "These runs were for 4 cuts of its faces together."]}}